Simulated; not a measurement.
{"formula": "SiC", "space_group": "P3m1", "property": "Seebeck coefficient against doping and temperature", "of": {"carriers": "electrons"}, "method": {"name": "Boltzmann equation at a constant relaxation time, on HSE06's bands with spin–orbit coupling, as our own script fitted them to its levels and r²SCAN's", "program": "Our DFT code and BoltzTraP2 26.3.1", "known_error": "In our only tests with gaps over 1 eV in r²SCAN, on three oxides and TiCoSb, whose gaps reach 2.2 eV, it fell short of all 14 measured coefficients, typically by a third. Our checks add no k-points between the lines that a note describes, so a value can occasionally be off by several times what they show, above all where many bands cross near an edge, as in a supercell."}, "notes": ["Each mass is that of one parabolic band with as many electrons and the same conductivity or Seebeck coefficient.", "The values without an axis are for grains of all orientations side by side.", "While one sign of carrier conducts, the coefficient depends on how the relaxation time changes with energy, and not on its length. The second set of values has scattering in proportion to the density of states, which in doped crystals missed measurements by more, nearly always falling short, and sometimes had the wrong sign.", "The highest power factor is sought among the dopings of 10¹⁷ to 10²¹ per cm³ that give the coefficient the carriers' own sign, and leave the Fermi level within 0.5 eV of the gap.", "Doping only moves the Fermi level in the static crystal's bands, which is crude at 10²¹ per cm³. Phonon drag and polarons are left out, and whether the crystal can be so doped or so heated isn't calculated.", "The remaining notes are on the crystal's structure and ground state.", "The gap in r²SCAN is typically 20 to 30% too narrow, by our tests."], "caution": "The crystal's structure or ground state is in some doubt; see the notes after the results.", "values": {"net_doping_per_cm3": [1e+18, 1e+19, 1e+20, 1e+21], "seebeck_coefficient_microvolt_per_K": {"300 K": [-473, -279, -111, -23], "600 K": [-567, -370, -184, -46], "900 K": [-619, -422, -230, -67]}, "seebeck_coefficient_with_scattering_by_density_of_states_microvolt_per_K": {"300 K": [-424, -231, -72, -21], "600 K": [-514, -317, -137, -40], "900 K": [-570, -373, -186, -56]}, "seebeck_coefficient_by_axis_microvolt_per_K": {"a": {"300 K": [-476, -282, -115, -25], "600 K": [-574, -376, -191, -49], "900 K": [-627, -429, -237, -70]}, "c": {"300 K": [-463, -268, -95, -5], "600 K": [-538, -340, -149, -13], "900 K": [-577, -379, -184, -25]}}, "conductivity_over_relaxation_time_1e18_per_ohm_m_s": {"300 K": [0.078, 0.77, 7.4, 58], "600 K": [0.073, 0.73, 7.1, 57], "900 K": [0.069, 0.69, 6.7, 56]}, "conductivity_over_relaxation_time_by_axis_1e18_per_ohm_m_s": {"a": {"300 K": [0.092, 0.92, 9.0, 81], "600 K": [0.09, 0.89, 8.8, 80], "900 K": [0.087, 0.87, 8.6, 79]}, "c": {"300 K": [0.049, 0.49, 4.3, 12], "600 K": [0.04, 0.39, 3.5, 12], "900 K": [0.032, 0.31, 2.8, 12]}}, "fermi_level_above_the_conduction_band_bottom_eV": {"300 K": [-0.08, -0.01, 0.08, 0.37], "600 K": [-0.21, -0.09, 0.05, 0.37], "900 K": [-0.37, -0.19, 0.01, 0.36]}, "conductivity_mass_in_electron_masses": {"300 K": [0.36, 0.36, 0.38, 0.48], "600 K": [0.39, 0.39, 0.4, 0.49], "900 K": [0.41, 0.41, 0.42, 0.5]}, "seebeck_mass_in_electron_masses": {"300 K": [0.86, 0.86, 0.88, 0.78], "600 K": [0.89, 0.89, 0.9, 0.78], "900 K": [0.89, 0.89, 0.89, 0.77]}, "highest_power_factor_over_relaxation_time_1e10_W_per_m_K2_s": {"300 K": 9.3, "600 K": 25, "900 K": 41}, "doping_at_that_power_factor_per_cm3": {"300 K": 8e+19, "600 K": 2e+20, "900 K": 3e+20}, "seebeck_coefficient_at_that_power_factor_microvolt_per_K": {"300 K": -127, "600 K": -141, "900 K": -153}, "gap_of_these_bands_eV": 2.63}, "structure": {"cell": {"a": 3.078, "c": 12.593}, "sites": [["Si", "1a", 0, 0, 0], ["Si", "1a", 0, 0, 0.4005], ["Si", "1b", "1/3", "2/3", 0.2001], ["Si", "1b", "1/3", "2/3", 0.6005], ["Si", "1c", "2/3", "1/3", 0.8003], ["C", "1a", 0, 0, 0.15], ["C", "1a", 0, 0, 0.5509], ["C", "1b", "1/3", "2/3", 0.3505], ["C", "1b", "1/3", "2/3", 0.7505], ["C", "1c", "2/3", "1/3", 0.9503]], "relaxed_in": "r²SCAN", "starting_structure": "a calculated one from the Materials Project"}, "ground_state": {"method": "r²SCAN", "program": "our DFT code", "energy_above_hull_meV_per_atom": 0, "magnetic_order": "none"}, "notes_on_the_results": {"notes": ["The bands are r²SCAN's, corrected by a fit to HSE06's own levels at 62 k-points. Near the edges the fit misses a point that is left out of it by about 1 meV, on average.", "The bands have a gap of 2.63 eV, against a gap of 2.11 eV in r²SCAN with spin–orbit coupling.", "The sums count the calculated bands' states within 1.2 eV of the band edges, with BoltzTraP2's limit on the Fermi function's argument (fd._FD_XMAX) set to 60. For the second set, our script finds the mean squared velocity at each energy in bins of 0.005 meV, on up to eight randomly shifted k-meshes.", "BoltzTraP2 interpolated the bands from 426 k-points that symmetry leaves distinct, and misses further points near the edges by about 2 meV. The crystal's lattice planes lie up to 12.6 Å apart, so each k-point near a band edge was put on a line of 12 across the zone, at right angles to those planes. As a check, the sums were repeated with lines of half as many, and with a Fourier series that is smoother from one line to the next, each time with other random shifts. That changes the given tables of Seebeck coefficients and conductivities by 1% or less, with a coefficient's size taken as at least 86 μV/K and at most 500.", "The remaining notes are on the crystal's structure and ground state.", "Another structure of this formula is level with the crystal within the error of its estimate. The estimate rests on a stored DFT result in VASP's r²SCAN, shifted by a fit to the scale of our DFT code's r²SCAN. Only the shift depends on a structure that a learned potential relaxed."]}, "run_times": {"this_property": ["Our DFT code, r²SCAN+SOC single point with band energies, 5 runs (10 atoms, 144 k-points): from 5 s (bands at 14 k-points) to 24 s (bands at 170 k-points) on 16 vCPUs, summing to 63 s.", "Our DFT code, r²SCAN+SOC single point with band energies (10 atoms, 144 k-points, bands at 7 k-points): 11 s on 4 vCPUs (AMD EPYC).", "Gaussian-process model of a hybrid's correction to the bands, 3 runs: 1 to 2 s each on 4 vCPUs (Intel Xeon), summing to 4 s.", "Our DFT code, HSE06+SOC single point with band energies, 2 runs (10 atoms, 72 k-points, light settings): 56 s (bands at 28 k-points) and 2.1 min (bands at 20 k-points) on 16 vCPUs (AMD EPYC).", "BoltzTraP2, band interpolation and Boltzmann transport, 3 runs (10 atoms, 24 bands): from 43 s to 49 s (both of those: 426 irreducible k-points) on 4 vCPUs (AMD EPYC), summing to 2.3 min.", "Together these used 76 vCPU-minutes."]}}